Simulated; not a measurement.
{"formula": "SrGa2Sb2O7", "space_group": "R32", "property": "piezoelectric response", "method": {"name": "r²SCAN, from the Berry phases and stresses of strained cells, the Born charges and the vibrations at Γ, at 0 K", "program": "dft", "known_error": "In our tests of r²SCAN on three crystals like wurtzite, d₃₃ was 2 to 20% from the measured one, and a soft crystal's coefficients, or those whose electrons' and atoms' parts largely cancel, can be much further off."}, "notes": ["The coefficients are the independent ones of one domain, in Voigt's notation, with x along a and y in the plane of a and b. e is for a held strain, and d for a free crystal. Both change sign in the inverted crystal.", "The values leave out spin–orbit coupling.", "The remaining notes are on the crystal's structure and ground state.", "The gap in r²SCAN is typically 20 to 30% too narrow, by our tests."], "caution": "Some of these results are doubtful; see the notes after them.", "values": {"largest_longitudinal_e_C_per_m2": null, "largest_longitudinal_d_pC_per_N": null, "largest_shear_d_pC_per_N": null, "size_of_hydrostatic_d_pC_per_N": null, "largest_longitudinal_g_mV_m_per_N": null, "largest_thickness_coupling_k2_percent": null, "largest_shear_thickness_coupling_k2_percent": null, "largest_clamped_film_e31f_C_per_m2": null, "largest_harvesting_figure_GPa": null, "e_C_per_m2": null, "d_pC_per_N": null}, "structure": {"cell": {"a": 5.422, "c": 23.914}, "sites": [["Sr", "3a", 0, 0, 0], ["Ga", "6c", 0, 0, 0.4249], ["Sb", "6c", 0, 0, 0.2232], ["O", "3b", 0, 0, 0.5], ["O", "18f", 0.0102, 0.6267, 0.9343]], "relaxed_in": "r²SCAN", "starting_structure": "a calculated one, made by putting other elements into a structure from the Materials Project or the Crystallography Open Database and relaxing it with the learned potential PET-OMat"}, "ground_state": {"method": "r²SCAN", "program": "dft", "energy_above_hull_meV_per_atom": 32, "magnetic_order": "none"}, "notes_on_the_results": {"notes": ["The numbers that follow are only as calculated, and are too unsure to count as results. A small error in the forces would change the coefficients e by more than a quarter, mostly through the vibration at 36 cm⁻¹. That vibration's kinetic energy is 60% O, 23% Sb and 17% Ga.", "Piezoelectric stress coefficients, with x along a and y in the plane of a and b: e₁₁ = 0.66 and e₁₄ = −0.29 C/m². Strain coefficients, for a free crystal, as calculated but too unsure to count: d₁₁ = 22.3 and d₁₄ = −39.4 pC/N.", "Elastic constants, with the atoms free and no field: C₁₁ = 111, C₁₂ = 71.2, C₁₃ = 26.6, C₃₃ = 87.5, C₄₄ = 13.7 and C₁₄ = 5.6 GPa.", "The longitudinal e is largest in size along a, at +0.66 C/m². Of that, +0.41 comes from the electrons with the atoms held, and +0.25 from the atoms' shifts, to which the vibration at 60 cm⁻¹ (48% O and 45% Sb, by kinetic energy) gives +0.49.", "The coupling k² of a plate's longitudinal thickness vibration is too unsure to count as a result, since a strain or a vibration is so soft that a small error in its stiffness would change it by more than a quarter. A shear thickness vibration's k² is too unsure to count as a result, since a small error in the forces would change it by more than a quarter.", "A clamped film's transverse coefficient e₃₁,f is too unsure to count as a result, since a small error in the forces would change it by more than a quarter.", "The strain coefficients d are too unsure to count one by one, since together they would change by more than a quarter with C₁₁, C₂₂, … C₆₆ each 1 GPa stiffer and the vibrations stiffer by their likely error. Most of that change comes from the vibrations, the lowest of which is at 36 cm⁻¹. So stiffened, the largest longitudinal d would be 9.5 pC/N, a plate's largest voltage coefficient g would be 63.1 mV m/N and the largest shear coefficient would be 22.2 pC/N. The crystal isn't polar, so an equal pressure on all sides gives no polarisation.", "Those oversensitive figures came out as follows: the longitudinal k² 2.1%, the shear k² 16.4%, e₃₁,f 1.18 C/m², e₃₁,f²/ε 7.7 GPa, the largest longitudinal d 22.3 pC/N, a plate's largest g 102.3 mV m/N and the largest shear coefficient 52.1 pC/N."]}, "run_times": {"this_property": ["r²SCAN DFPT Γ-point phonons, permittivity and Born charges with their ground state (12 atoms, 49 k-points, further k-points of its own for the field's response): 15 s on 16 vCPUs (AMD EPYC).", "r²SCAN single point with Berry-phase polarisation, 5 runs (12 atoms, 5×5×5 k-mesh): 13 to 37 s each on 4 vCPUs (Intel Xeon), summing to 2.2 min.", "Together these used 13 vCPU-minutes."]}}